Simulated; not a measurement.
{"formula": "Mo2N", "space_group": "I4_1/amd", "property": "the elastic constants, and the bulk, shear and Young's moduli", "method": {"name": "small strains, starting from the crystal as relaxed in LAK", "program": "VASP 6.6.1", "run_in": "LAK", "as_run": ["VASP strained the relaxed crystal, in LAK."], "in_general": "The cell is strained slightly along each independent direction, its atoms are relaxed, and the elastic constants are read from the stresses, in the ground state's own method and magnetic order. The moduli are Hill's means for a dense polycrystal at 0 K. They say how a perfect crystal gives at first, and nothing of when it yields or breaks. Our DFT code, VASP or ABINIT gives the forces and stresses, and our own scripts fit the constants to them. Outside our DFT code they also relax the atoms, and they correct VASP's stress for its cutoff."}, "notes": ["VASP strained the relaxed crystal, in LAK."], "caution": "Some of these results are doubtful; see the notes after them.", "structure": {"origin_choice": 2, "cell": {"a": 4.305, "c": 7.964}, "sites": [["Mo", "8e", 0, 0.25, 0.1402], ["N", "4a", 0, 0.75, 0.125]], "relaxed_in": "LAK", "starting_structure": "a measured one from the Crystallography Open Database"}, "values": {"bulk_modulus_in_GPa": 295, "shear_modulus_in_GPa": 88, "Young's_modulus_in_GPa": 241}, "notes_on_the_results": {"notes": ["Elastic constants in GPa (atoms relaxed under strains of about 2%, x along a and y in the plane of a and b): C₁₁ = 545, C₁₂ = 150, C₁₃ = 216, C₃₃ = 410, C₄₄ = 38.1, C₆₆ = 159.", "A polycrystal, by Hill's mean: bulk modulus 295 GPa, shear modulus 88.4 GPa, Young's modulus 241 GPa, Poisson's ratio 0.36. The crystal is so anisotropic that the mean is only a rough guide, since Reuss's and Voigt's bounds put the shear modulus between 68.4 and 108 GPa.", "A strain moves atoms by up to 0.07 Å, so a constant may depend on the strain's size."]}, "run_times": {"this_calculation": ["The learned potential PET-OMat, finite-difference Hessian to precondition DFT's relaxation, 5 runs (6 atoms): 8 to 10 s each on 4 vCPUs (Intel Xeon), summing to 45 s.", "VASP, LAK relaxation in a fixed cell for the elastic constants, 4 runs (6 atoms, 16×16×16 k-mesh): from 9.8 min (3 steps) to 53 min (8 steps) on 32 vCPUs (AMD EPYC), summing to 2.0 h.", "VASP, LAK relaxation in a fixed cell for the elastic constants (6 atoms, 16×16×16 k-mesh, 3 steps): 11 min on 16 vCPUs (AMD EPYC).", "VASP, LAK single point for the elastic constants (6 atoms, 16×16×16 k-mesh): 2.4 min on 16 vCPUs (Intel Xeon).", "Together these used 68 vCPU-hours."]}}